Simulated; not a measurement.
{"series": "ZrO2 with 2 Ti on cation sites, in a cell of 32 formula units, as a (001) film", "what_changes": "the strain", "about": "These values are gathered from the members' own records, and the series may have further members that aren't given here. A pair of members is compared in the methods that have both. The methods disagree on it if two put it in opposite orders, each by more than any stated margin, and it's otherwise too close to tell if one is within that margin. Signs are counted likewise. A percentage is null where the mean size is within the margin. Agreement between methods doesn't show that they're right.", "quantities": [{"quantity": "the monoclinic (P2₁/c) phase's energy over that of the polar phase in the film's named orientation, in meV per formula unit"}, {"quantity": "the tetragonal (P4₂/nmc) phase's energy over that of the polar phase in the film's named orientation, in meV per formula unit"}, {"quantity": "the best-oriented polar phase's energy over that of the polar phase in the film's named orientation, in meV per formula unit"}, {"quantity": "the polar phase's gap, in eV", "methods_and_checks": ["DFT, from structures that the learned potential PET-MAD proposed. Each semilocal functional has its own relaxations, and any other method is a single point on those of r²SCAN+rVV10. A film is a bulk cell, strained from its own composition's stress-free polar phase. The gap counts a defect's level. The nearest checks against measurements follow. The HSE06 gap, against a film of Hf0.5Zr0.5O2: 6% too high on 1 value (mark 10%). This met our marks."], "agreement": {"margin": 0.03, "all methods": {"on_each_pair's_order": {"agree": 4, "disagree": 1, "too_close_to_tell": 16}}}}, {"quantity": "the barrier to uniform reversal by the tetragonal structure, in meV per formula unit"}, {"quantity": "the barrier to uniform reversal across the cation planes, in meV per formula unit"}, {"quantity": "the barrier on the lowest free path found, in meV per formula unit"}, {"quantity": "the polarisation that reverses by the tetragonal structure, in μC/cm²", "methods_and_checks": ["DFT, from structures that the learned potential PET-MAD proposed. Each semilocal functional has its own relaxations, and any other method is a single point on those of r²SCAN+rVV10. A film is a bulk cell, strained from its own composition's stress-free polar phase. The nearest checks against measurements follow, for r²SCAN+rVV10. The polarisation by the tetragonal route, against spontaneous ones inferred from Y-doped HfO2 films: 12% off on 3 values (mark 20%). This met our marks. That polarisation, against √3 times the remanent one of (111) HfO2 films with Ce, Y or Zr: 2.1 times as large on 5 values (mark 20%); the changes are 46% off; 2 of 2 go the right way. This missed our marks. A remanent value counts only the part of a film that is polar and switches."], "agreement": {"margin": 0.3, "all methods": {"on_each_pair's_order": {"agree": 21, "disagree": 0}}}}, {"quantity": "the polarisation that reverses across the cation planes, in μC/cm²", "methods_and_checks": ["DFT, from structures that the learned potential PET-MAD proposed. Each semilocal functional has its own relaxations, and any other method is a single point on those of r²SCAN+rVV10. A film is a bulk cell, strained from its own composition's stress-free polar phase. The nearest checks against measurements follow, for r²SCAN+rVV10. The polarisation by the tetragonal route, against spontaneous ones inferred from Y-doped HfO2 films: 12% off on 3 values (mark 20%). This met our marks. That polarisation, against √3 times the remanent one of (111) HfO2 films with Ce, Y or Zr: 2.1 times as large on 5 values (mark 20%); the changes are 46% off; 2 of 2 go the right way. This missed our marks. A remanent value counts only the part of a film that is polar and switches."], "agreement": {"margin": 0.3, "all methods": {"on_each_pair's_order": {"agree": 21, "disagree": 0}}}}]}